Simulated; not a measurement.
{"formula": "Mo2Rh5Pt", "space_group": "Amm2", "property": "plasma frequency and Fermi velocity", "method": {"name": "r²SCAN", "program": "The DFT code and BoltzTraP2 26.3.1", "known_error": "In our tests on 28 metals, its plasma frequencies missed the measured ones by 13% in the median and were mostly too high, most of all in the magnets Fe and FeSn, at 1.7 and 2.6 times the measured."}, "notes": ["BoltzTraP2 interpolated the bands from 2031 irreducible k-points. The sums over the Fermi surface are at 300 K, without spin–orbit coupling. The plasma frequency is Drude's, unscreened. All electrons are taken to have one mean free path λ, which isn't calculated. Correlations that make electrons heavier are left out."], "structure": {"cell": {"a": 4.359, "b": 5.501, "c": 9.474}, "sites": [["Mo", "2a", 0, 0, 0], ["Mo", "2b", 0.5, 0, 0.3279], ["Rh", "2a", 0, 0, 0.4961], ["Rh", "4d", 0, 0.2463, 0.2455], ["Rh", "4e", 0.5, 0.249, 0.5783], ["Pt", "2b", 0.5, 0, 0.8301]], "relaxed_in": "r²SCAN", "starting_structure": "a calculated one from the Open Quantum Materials Database"}, "values": {"plasma_frequency_eV": 4.1, "rms_fermi_velocity_1e5_m_per_s": 3.34, "resistivity_times_mean_free_path_1e-16_ohm_m2": 10.7, "lowest_plasma_frequency_eV": 3.94, "highest_plasma_frequency_eV": 4.19, "resistivity_times_mean_free_path_along_best_axis_1e-16_ohm_m2": 10.5, "resistivity_times_mean_free_path_along_worst_axis_1e-16_ohm_m2": 10.9}, "ground_state": {"method": "r²SCAN", "program": "dft", "energy_above_hull_meV_per_atom": 8, "magnetic_order": "none"}, "notes_on_the_results": {"notes": ["The plasma frequency is 4.19 eV along c, 4.16 along b and 3.94 along a, with a root mean square of 4.10. On their own k-mesh, these sums have 0.82 states per eV and atom at the Fermi level.", "The resistivity times λ is 10.5 × 10⁻¹⁶ Ω m² along b, 10.7 along c and 10.9 along a, with a harmonic mean of 10.7."]}, "run_times": {"this_property": ["r²SCAN single point with band energies (8 atoms, 441 k-points, bands at 135 k-points): 31 s on 4 vCPUs (AMD EPYC).", "r²SCAN single point with band energies, 7 runs (8 atoms, 441 k-points): from 17 s (bands at 320 k-points) to 37 s (bands at 1,016 k-points) on 16 vCPUs (AMD EPYC), summing to 2.6 min.", "BoltzTraP2, band interpolation and Boltzmann transport, 4 runs (8 atoms, 10 bands): from 6 s (135 irreducible k-points) to 36 s (2,031 irreducible k-points) on 4 vCPUs (AMD EPYC), summing to 58 s.", "Together these used 48 vCPU-minutes."]}}